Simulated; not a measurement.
{"formula": "TlAgGeSe3", "space_group": "P2_1/m", "property": "Bader charges", "method": {"name": "r²SCAN+rVV10, with Bader's analysis of the density", "program": "our DFT code", "known_error": "In our tests on over 100 crystals, our DFT code's and VASP's mean charges of an element differed by 0.01 e in the median, and by about 0.3 e at most, in perchlorates, where our DFT code's match a calculation with all the electrons."}, "notes": ["A Bader charge is not an oxidation state: in a salt it's usually smaller, and in an alloy it also counts how the atoms share the space.", "Our own script averages the atoms' charges, and gives any maximum of the density on a bond between two like atoms of a non-metal or metalloid to those atoms.", "The values leave out spin–orbit coupling.", "The remaining notes are on the crystal's structure and ground state.", "r²SCAN+rVV10 puts Cu's and Ag's filled d levels too high, so such a compound's gap is typically 0.6 to 1.1 eV too narrow, and can close."], "values": {"mean_charges_e": {"Tl": 0.56, "Ag": 0.34, "Ge": 0.99, "Se": -0.63}, "mean_basin_volumes_Å3": {"Tl": 30.3, "Ag": 19.7, "Ge": 15.2, "Se": 31.2}}, "structure": {"cell": {"a": 7.358, "b": 3.818, "c": 11.402, "beta": 97.45}, "sites": [["Tl", "2e", 0.1551, 0.25, 0.3234], ["Ag", "2e", 0.6336, 0.25, 0.0513], ["Ge", "2e", 0.3286, 0.25, 0.7131], ["Se", "2e", 0.1187, 0.25, 0.8491], ["Se", "2e", 0.6206, 0.25, 0.8214], ["Se", "2e", 0.7052, 0.25, 0.4223]], "relaxed_in": "r²SCAN+rVV10", "starting_structure": "a calculated one from the Alexandria database"}, "ground_state": {"method": "r²SCAN+rVV10", "program": "our DFT code", "energy_above_hull_meV_per_atom": 42, "magnetic_order": "none"}, "run_times": {"this_property": ["Our DFT code, r²SCAN+rVV10 single point with Bader charges (12 atoms, 120 k-points): 21 s on 16 vCPUs (Intel Xeon)."]}}